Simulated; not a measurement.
{"formula": "MnSe2", "space_group": "R-3m", "property": "magnetic ground state among collinear orders", "method": {"name": "r²SCAN+rVV10", "program": "dft", "known_error": "On metals of V to Ni other than oxides and halides in our tests, it told rightly whether a magnet has a net moment or is an antiferromagnet in 82 of 96, made strong magnets' net moments 14% too large on average, and gave moments to 13 of 22 that have no magnetic order. Its competing phases and elements may have used any of our builds. Put on one zero, their energies agreed within 0.13 meV per atom in nine of ten, but about one magnetic run in fifty ended in another state."}, "notes": ["The moments are spins alone, and a site's is that within a sphere whose radius is about 0.4 of its atom's shortest bond.", "The polarisation is averaged over about 0.1 eV.", "Moments that are too large can reverse the polarisation's sign, as they do in iron.", "In our tests, without rVV10, r²SCAN made most magnetic metals' net moments too large, a few by over half. A weak moment can be several times too large, and even a large one may not be real.", "Without a U, r²SCAN+rVV10 can turn an insulating sulfide or selenide with moments into a metal, as r²SCAN did GaV₄S₈ in our tests, though most such metals had no gap in HSE06 either.", "r²SCAN's large moments on Mn made several metals' volumes over 5% too large in our tests."], "caution": "Some of these results are doubtful; see the notes after them.", "structure": {"cell": {"a": 3.542, "c": 17.813}, "sites": [["Mn", "3a", 0, 0, 0], ["Se", "6c", 0, 0, 0.2546]], "relaxed_in": "r²SCAN+rVV10", "starting_structure": "a calculated one from the Open Quantum Materials Database"}, "values": {"magnetic_order": "ferromagnetic", "kind_of_order_is_decided_in_this_method": true, "net_moment_μB_per_formula_unit": 3.0, "magnetisation_T": 0.54, "site_moments_μB": {"Mn": 3.27, "Se": -0.16}, "spin_polarisation_at_fermi_level_percent": 92, "list_of_orders": [{"order": "parallel spins", "energy_meV_per_magnetic_atom": 0}, {"order": "spins opposed in none of the Mn–Mn pairs at 3.54 Å, none at 6.13 Å and all at 6.29 Å", "energy_meV_per_magnetic_atom": 4.3}, {"order": "spins opposed in 1/3 of the Mn–Mn pairs at 3.54 Å, 2/3 at 6.13 Å and 1/6 at 6.29 Å", "energy_meV_per_magnetic_atom": 15.8}, {"order": "spins opposed in 2/3 of the Mn–Mn pairs at 3.54 Å, 1/3 at 6.13 Å and 1/3 at 6.29 Å", "energy_meV_per_magnetic_atom": 38}]}, "measured": ["Measured on MnSe2 (cubic, Pa-3): ordered moment 5 μB (for Mn, 4.2 K).", "Measured on MnSe2 (pyrite, Pa-3): ordered moment 5 μB (for Mn).", "Measured on MnSe2 (P-3m1): saturation moment per atom 1.3 μB (monolayer, film, approximate, MBE-grown on GaSe-seeded GaAs)."], "ground_state": {"method": "r²SCAN+rVV10", "program": "dft", "energy_above_hull_meV_per_atom": 6}, "notes_on_the_results": {"notes": ["By their coarse meshes of k-points, the list's energies can be several meV off.", "The crystal's relaxation began in space group C2/m with 3 atoms in the primitive cell, and ended within 0.03 Å of the higher symmetry of space group R-3m.", "The crystal lies 6 meV per atom above another structure of this formula, one built by analogy with a form of VSe₂, in space group P-3m1.", "This is the lowest state found from seven collinear starts. The list's distances and energies, per Mn, are from rougher runs with fewer k-points, on the structure relaxed from parallel spins. With the two compared states relaxed and with the full k-points, the best other state lies 4.1 meV per Mn higher. The list leaves out further states, from +39 up.", "The minority spin has a gap of 0.41 eV, with the Fermi level within 0.05 eV of its lower edge."]}}